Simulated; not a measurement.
{"formula": "Pd6PtAu3", "space_group": "Pbam", "property": "electric field gradients and quadrupole couplings", "method": {"name": "r²SCAN", "program": "our DFT code", "known_error": "These runs use our DFT code's usual PAW data, as the ground state did."}, "notes": ["The gradients are for atoms at rest. Vzz is the tensor's principal value of largest size. A coupling is the size of eQVzz/h, for the isotope's tabulated quadrupole moment Q (Stone, IAEA, INDC(NDS)-0833, 2021). A site's number counts its element's sites in the structure's order.", "Spin–orbit coupling is left out, which can move the gradients at and beside Pt and Au. In our tests it moved some heavy elements' by next to nothing, and Bi's in Bi₂Se₃ by over half.", "We haven't compared a gradient at Pt with measurement, so the known error doesn't cover it.", "The gradients are those of the magnetic state, whose order, uneven filling of the orbitals or slight distortion can give a site a gradient or an asymmetry that the structure's symmetry forbids. Where it makes a site's atoms differ, the largest is given. An NQR line leaves out the hyperfine field of that order, which would split it."], "caution": "Some of these results are doubtful; see the notes after them.", "values": {"sites": {"Pd1": {"Vzz_1e21_V_per_m2": -1.46, "asymmetry": 0.39, "isotope": "105Pd", "quadrupole_coupling_size_MHz": 23.2, "highest_NQR_line_MHz": 6.78}, "Pd2": {"Vzz_1e21_V_per_m2": -2.53, "asymmetry": 0.46, "isotope": "105Pd", "quadrupole_coupling_size_MHz": 40.4, "highest_NQR_line_MHz": 11.7}, "Pd3": {"Vzz_1e21_V_per_m2": -1.24, "asymmetry": 0.41, "isotope": "105Pd", "quadrupole_coupling_size_MHz": 19.8, "highest_NQR_line_MHz": 5.77}, "Pt": {"Vzz_1e21_V_per_m2": -5.07, "asymmetry": 0.43}, "Au1": {"Vzz_1e21_V_per_m2": -2.52, "asymmetry": 0.3, "Vzz_axis": "at 41° to its shortest bond (to Pd)", "isotope": "197Au", "quadrupole_coupling_size_MHz": 33.4, "highest_NQR_line_MHz": 16.9}, "Au2": {"Vzz_1e21_V_per_m2": -2.85, "asymmetry": 0.14, "Vzz_axis": "along c (towards a neighbouring Au)", "isotope": "197Au", "quadrupole_coupling_size_MHz": 37.6, "highest_NQR_line_MHz": 18.9}}}, "structure": {"cell": {"a": 4.841, "b": 23.1, "c": 2.82}, "sites": [["Pd", "4g", 0.1728, 0.304, 0], ["Pd", "4g", 0.1713, 0.5994, 0], ["Pd", "4h", 0.167, 0.9017, 0.5], ["Pt", "2a", 0, 0, 0], ["Au", "2d", 0, 0.5, 0.5], ["Au", "4h", 0.1719, 0.1999, 0.5]], "relaxed_in": "r²SCAN", "starting_structure": "a calculated one from the Alexandria database"}, "ground_state": {"method": "r²SCAN", "program": "our DFT code", "energy_above_hull_meV_per_atom": 47, "magnetic_order": "ferromagnetic", "kind_of_order_is_decided_in_this_method": false}, "notes_on_the_results": {"notes": ["By Löwdin's projections in our DFT code, Au1's d orbitals hold 9.69 electrons, and dxy + dx²−y² − (dxz + dyz)/2 − dz² is +0.04, with z along the axis of Vzz; Au2's d orbitals hold 9.73 electrons, and dxy + dx²−y² − (dxz + dyz)/2 − dz² is +0.02, with z along the axis of Vzz. These counts move charge from anions to cations, so they compare only between sites with like neighbours, and to about 0.03 electron. A positive imbalance makes Vzz more positive, but uneven p orbitals, which aren't counted, often outweigh it.", "The gradient at Pd1, Pd2, Pd3 and Pt is what is left of large parts that cancel. In our repeats of gradients over 0.3 × 10²¹ V/m² that passed our other checks, our DFT code's and VASP's sizes differed by over a quarter at 3 of 36 sites of Pd.", "The gradient at Au1 and Au2 is less sure than the known error says. Those of linear gold(I) were 11 to 38% too small, and those of square-planar gold(III) up to 1.9 mm/s off, most of all where the measured one is near zero.", "At Pd1, Pd2, Pd3 and Pt, a coarser mesh of k-points may change the gradient by up to a quarter, or by 0.04 × 10²¹ V/m² where it is small.", "The remaining notes are on the crystal's structure and ground state.", "The magnetic order is undecided, since the lowest states are too close to rank with confidence. DFT often gives a metal weak moments that the real one lacks, so this one's may not be real.", "Spin–orbit coupling takes the ground state's largest spin moment from 0.33 to 0.20 μB."]}, "run_times": {"this_property": ["Our DFT code, r²SCAN single point with electric field gradients (20 atoms, 576 k-points, spin-polarised): 2.2 min on 16 vCPUs (Intel Xeon).", "Our DFT code, r²SCAN single point with electric field gradients on a coarser k-mesh as a check (20 atoms, 300 k-points, spin-polarised): 59 s on 16 vCPUs (Intel Xeon).", "Our DFT code, r²SCAN single point (20 atoms, 300 k-points, spin-polarised): 2.7 min on 16 vCPUs (Intel Xeon).", "Together these used 93 vCPU-minutes."]}}